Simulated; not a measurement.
{"fragment": "CHC(CH)NCH", "formula": "C4H3N", "face": "CoSi₂(111)", "about": "Part of a network of reactions for the thermal atomic layer deposition of CoSi2 on itself. The slab was cut from the crystal at rev-vdW-DF2's lattice (a = 5.349 Å), and is 10.7 Å thick, with its lowest 50% of atoms held and Si outermost. In rev-vdW-DF2 it had the lowest surface energy of 18 endings of 9 low-index faces that aren't polar, each in its smallest cell, at chemical potentials midway between those of the film's equilibria with its two neighbouring solids. In rev-vdW-DF2's tests of this slab with Cl, CO and an adatom, a finer k-mesh than the energies' moved an energy of adsorption by up to 0.02 eV (1.6%), a wider cell (where the site was the same) by 0.01 eV (1.2%), and more held layers by 0.09 eV (7.5%), where the percentages are of those energies' mean size.", "method": "Plane-wave PAW DFT. rev-vdW-DF2 made the structures and vibrations, from starts that learned potentials proposed, and r²SCAN+rVV10, optB88-vdW and RPBE are single points on those structures. optB88-vdW is close kin to rev-vdW-DF2, so their agreement shows little, and RPBE has no dispersion, so it binds large fragments too weakly. A star marks what is adsorbed. Each fragment is alone in its cell on a clean face, where a film that grows is crowded and rough. Energies are electronic, with no zero-point energy unless they say so. The slab is Co36Si72, with its lowest 54 atoms held, in a cell of 1.12 nm² by 27.5 Å, with a dipole correction. Its k-mesh is 2×2 shifted for structures and 3×3 shifted for energies, which are extrapolated from a Gaussian smearing of 0.2 eV. Each energy had a search for lower electronic states. rev-vdW-DF2's also tested for a magnet, and the other methods have spin only where it found one. Free molecules and solids were relaxed in rev-vdW-DF2 too, in cells and meshes of their own, and each method has one cutoff for them and the slab. Atoms count as bonded within 1.22 times the sum of their covalent radii plus 0.1 Å, and hollows of different stacking aren't told apart. Wavenumbers are with the slab held still, so by the reduced mass the stretch of a bond to one of its atoms is too low, by up to about half where that atom is much the lighter.", "search": "The learned potential PET-MAD relaxed 112 starts, which were made by docking it at random sites. It then tried 96 changes to the lowest. Another learned potential relaxed 144 more starts. DFT relaxed 5 of the proposed structures.", "known_errors": ["Against 9 binding energies of H, O and small molecules on Ru, Rh and Ir, derived from measurements, the mean absolute error was 0.33 eV (29% of the mean size) in rev-vdW-DF2, 0.49 (43%) in r²SCAN+rVV10, 0.33 (29%) in optB88-vdW and 0.29 (25%) in RPBE. In rev-vdW-DF2, all of them were too strong. RPBE's error is mostly that of NH₃ and two alkanes, which it binds too weakly or not at all. In rev-vdW-DF2, 7 differences between them of over 0.2 eV (0.61 on average) were 25% off, and 100% had the right sign. So rev-vdW-DF2 missed our pass mark (0.2 eV and 25%, with differences under 50% off and 85% right in sign). Trends between faces are barely tested. No measured case had a halogen, a precursor or a large ligand, or was on Mo or a compound.", "A random 75 early fragments were searched again, about three times as hard and from another seed. In rev-vdW-DF2 that found a state over 0.1 eV lower (3% of a mean formation energy) in 6 of them, by at most 0.8 eV. The larger ones among them had had about 50 to 65 starts on PET-MAD, where later ones have 112."], "first_starts_that_became_something_else_on_PET-MAD": {"cyclo[C(NCH)CHCH]*": 15, "cyclo[C(CH)CHCHN]*": 2, "CHCHCNCH*": 2, "CHC(CH)NC* + H*": 1, "others": 1}, "formation_energy_eV": {"reaction": "4 CH4(g) + NH3(g) → CHC(CH)NCH* + 8 H2(g)", "rev-vdW-DF2": 5.92, "r²SCAN+rVV10": 6.44, "optB88-vdW": 5.9, "RPBE": 7.46, "range": "1.56 eV, 24% of their mean size (0.54 eV without RPBE)", "signs": "agree"}, "in_rev-vdW-DF2": {"bonded": "C to 1 Si; C to 1 Co and 1 Si (×2)", "bonds_to_the_slab_Å": {"C1–Si(s)": [1.93], "C5–Si(s)": [1.84], "C5–Co(s)": [2.22], "C7–Si(s)": [1.87], "C7–Co(s)": [2.06]}, "own_bonds_Å": {"C1–H2": 1.1, "C1–N3": 1.28, "N3–C4": 1.35, "C4–C5": 1.42, "C5–H6": 1.09, "C4–C7": 1.49, "C7–H8": 1.1}, "bader_charge_e": -2.09, "bader_charges_e": {"C1": 0.08, "H2": 0.07, "N3": -1.18, "C4": 0.47, "C5": -0.82, "H6": 0.07, "C7": -0.84, "H8": 0.07}, "work_function_eV": {"clean": 5.15, "with_it": 4.75}, "d_band_centre_of_the_bonded_atoms_when_clean_eV": -1.26, "largest_move_of_a_slab_atom_Å": 0.27, "poses_and_their_eV_above_it_on_the_structures_mesh": [["C to 1 Si; C to 1 Co and 1 Si (×2)", 0.0], ["C to 1 Co and 1 Si (×3); N to 1 Co and 1 Si", 0.12], ["C to 1 Si; C to 1 Co and 1 Si (×2)", 0.16], ["C to 1 Co and 1 Si (×3); N to 1 Si", 0.19]], "structure_Å": "C1 0.00 0.00 1.88; H2 -0.91 -0.03 2.50; N3 1.11 -0.38 2.40; C4 2.27 -0.31 1.71; C5 2.87 0.93 1.42; H6 2.68 1.78 2.08; C7 2.89 -1.58 1.21; H8 3.42 -2.11 2.02; Si(s) -0.03 0.58 0.04; Co(s) 1.98 1.60 -0.50; Si(s) 4.12 0.68 0.10; Co(s) 3.92 -1.47 -0.56; Si(s) 1.92 -2.67 0.04"}, "run_times": ["a search for a fragment's poses with the learned potential PET-MAD (116 atoms): 1,313 s on 16 vCPUs (AMD EPYC).", "relaxations with a learned potential, and not DFT (116 atoms): 9 s on one shared H100.", "rev-vdW-DF2 relaxation of a slab, 6 runs (108 to 116 atoms): 32 to 201 s each on 16 vCPUs (AMD EPYC).", "rev-vdW-DF2 single point on a slab, with a search for lower electronic states, 3 runs (108 to 116 atoms): 19 to 471 s each on 16 vCPUs (AMD EPYC).", "r²SCAN+rVV10 single point on a slab, with a search for lower electronic states, 2 runs (108 to 116 atoms): 115 to 288 s each on 16 vCPUs (AMD EPYC).", "optB88-vdW single point on a slab, with a search for lower electronic states, 2 runs (108 to 116 atoms): 45 to 102 s each on 16 vCPUs (AMD EPYC).", "RPBE single point on a slab, with a search for lower electronic states, 2 runs (108 to 116 atoms): 34 to 36 s each on 16 vCPUs (AMD EPYC).", "rev-vdW-DF2 force constants of an adsorbate by finite differences in the DFT code, 2 runs (116 atoms): 337 to 593 s each on 16 vCPUs (AMD EPYC)."]}